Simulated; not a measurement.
{"formula": "CrTeSe", "space_group": "P2_1/m", "property": "Bader charges", "method": {"name": "r²SCAN+rVV10, with Bader's analysis of the density", "program": "our DFT code", "known_error": "In our tests on over 100 crystals, our DFT code's and VASP's mean charges of an element differed by 0.01 e in the median, and by about 0.3 e at most, in perchlorates, where our DFT code's match a calculation with all the electrons."}, "notes": ["A Bader charge is not an oxidation state: in a salt it's usually smaller, and in an alloy it also counts how the atoms share the space.", "Our own script averages the atoms' charges, and gives any maximum of the density on a bond between two like atoms of a non-metal or metalloid to those atoms.", "Electrons between the atoms, as in an electride, count as an atom's unless the density has a maximum there.", "The values leave out spin–orbit coupling.", "The remaining notes are on the crystal's structure and ground state.", "Without a U, r²SCAN+rVV10 can turn an insulating sulfide or selenide with moments into a metal, as r²SCAN did GaV₄S₈ in our tests, though most such metals had no gap in HSE06 either.", "r²SCAN+rVV10 can give a metal moments that are too large, or that the real one lacks, and can choose the wrong order.", "r²SCAN's large moments on Cr made several metals' volumes over 5% too large in our tests."], "caution": "The crystal's structure or ground state is in some doubt; see the notes after the results.", "values": {"mean_charges_e": {"Cr": 1.08, "Te": -0.37, "Se": -0.7}, "mean_basin_volumes_Å3": {"Cr": 11.0, "Te": 31.4, "Se": 27.3}}, "structure": {"cell": {"a": 6.482, "b": 3.641, "c": 5.901, "beta": 89.52}, "sites": [["Cr", "2e", 0.2184, 0.25, 0.0087], ["Te", "2e", 0.5717, 0.25, 0.2497], ["Se", "2e", 0.9201, 0.25, 0.7508]], "relaxed_in": "r²SCAN+rVV10", "starting_structure": "a calculated one from the Alexandria database"}, "ground_state": {"method": "r²SCAN+rVV10", "program": "our DFT code", "energy_above_hull_meV_per_atom": 68, "magnetic_order": "ferromagnetic"}, "notes_on_the_results": {"notes": ["The remaining notes are on the crystal's structure and ground state.", "The crystal's relaxation moved far from the starting structure."]}, "run_times": {"this_property": ["Our DFT code, r²SCAN+rVV10 single point with Bader charges (6 atoms, 648 k-points, spin-polarised): 36 s on 16 vCPUs (AMD EPYC)."]}}